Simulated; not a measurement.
{"formula": "CsIrPbH6", "space_group": "P3m1", "property": "relaxed structure and formation energy", "method": {"name": "r²SCAN", "program": "dft", "known_error": "On compounds other than oxides and halides in our tests, it missed measured formation enthalpies by 0.06 eV per atom and volumes by 1.6% on average. Its competing phases and elements may have used any of our builds. Put on one zero, their energies agreed within 0.13 meV per atom in nine of ten, but about one magnetic run in fifty ended in another state."}, "notes": ["A learned potential took the relaxation's first steps, and DFT finished it. No distortion of lower symmetry was looked for, except any that an order of spins or orbitals brings, so the crystal may be unstable against one.", "The values with spin–orbit coupling rest on a further run, with no atom moved. All the others leave it out. In our tests on four compounds of Pb, formation energies lay 0.12 eV per atom below measured enthalpies on average without the coupling, and 0.03 below with it.", "The hull is built from a list of measured and predicted phases of these elements, in the same method. Most of those were relaxed by a learned potential and then loosely by DFT, which in a few left the potential's cell as it was.", "In our tests the cohesive energies of 22 transition metals missed by 0.4 eV per atom on average, and a compound carries its elements' errors in proportion.", "Without spin–orbit coupling, which lowers free atoms of Tl, Pb, Bi and Po, the cohesive energy is too high.", "The formation energy leaves out zero-point energy, which matters with so much hydrogen.", "A label such as H1 counts that element's sites, in the structure's order.", "The formation energy is relative to bcc Cs, fcc Ir, fcc Pb and H₂ molecules.", "Our list of phases has no other structure of this formula, so none was compared.", "The gap in r²SCAN is typically 20 to 30% too narrow, by our tests.", "With spin–orbit coupling a gap in r²SCAN is usually too narrow, so it needn't be nearer the real one than the gap without."], "structure": {"cell": {"a": 5.155, "c": 6.131}, "sites": [["Cs", "1a", 0, 0, 0], ["Ir", "1b", "1/3", "2/3", 0.4173], ["Pb", "1c", "2/3", "1/3", 0.5354], ["H", "3d", 0.1792, 0.8208, 0.5662], ["H", "3d", 0.4821, 0.5179, 0.2474]], "relaxed_in": "r²SCAN", "before_relaxation": {"source": "a calculated one from the Alexandria database", "space_group": "P3m1", "cell": {"a": 5.153, "c": 6.022}, "sites": [["Cs", "1a", 0, 0, 0], ["Ir", "1b", "1/3", "2/3", 0.4146], ["Pb", "1c", "2/3", "1/3", 0.5394], ["H", "3d", 0.177, 0.823, 0.5671], ["H", "3d", 0.4819, 0.5181, 0.2383]]}}, "values": {"formation_energy_eV_per_atom": -0.211, "energy_above_hull_meV_per_atom": 0, "cohesive_energy_eV_per_atom": 2.95, "band_gap_eV": 2.36, "gap_is_direct": false, "least_direct_gap_eV": 2.53, "density_g_per_cm3": 6.33, "volume_Å3_per_atom": 15.68, "magnetic_order": "none", "formation_energy_with_spin_orbit_eV_per_atom": -0.189, "band_gap_with_spin_orbit_eV": 2.18, "least_direct_gap_with_spin_orbit_eV": 2.36, "dimensions_of_bonding": 3, "is_polar": true, "nearest_neighbours_Å": {"Ir–H": 1.65, "Pb–H": 2.42, "Cs–H": 3.0}, "neighbours": {"Cs": "9 H (6 at 3.00 and 3 at 3.10 Å)", "Ir": "6 H (3 at 1.65 and 3 at 1.69 Å) and 3 Pb at 3.06 Å [IrH₆ octahedron, angles 86 to 92°]", "Pb": "9 H (3 at 2.42 and 6 at 2.59 Å) and 3 Ir at 3.06 Å", "H1": "1 Ir at 1.65 Å, 2 Pb at 2.59 Å and 1 Cs at 3.10 Å", "H2": "1 Ir at 1.69 Å, 1 Pb at 2.42 Å and 2 Cs at 3.00 Å"}, "shortest_distances_of_other_pairs_Å": {"Cs–Ir": 3.93}, "lowest_mixture_of_other_formulas": [{"formula": "Cs2IrH7", "space_group": "Cm", "share_of_atoms": 0.556, "formation_energy_eV_per_atom": -0.376, "structure_is_from": "our own calculations"}, {"formula": "H2", "share_of_atoms": 0.278}, {"formula": "Pb", "share_of_atoms": 0.111}, {"formula": "Ir", "share_of_atoms": 0.056}], "energy_above_that_mixture_meV_per_atom": -2}, "notes_on_the_results": {"notes": ["Through its 6 H, Ir shares faces with 3 Pb. Through its 9 H, Pb shares faces with 3 Ir, and corners with 6 Pb. That count leaves out Cs.", "No moments survive from a start with parallel spins.", "The band gap is indirect, from a point near k = (0.25, 0.25, 0) to L. The least direct gap lies at a point near k = (0.5, 0, 0.29). Here k is in the reciprocal axes of the conventional cell."]}, "run_times": {"relaxation_and_ground_state": ["The learned potential PET-MAD, first guess at the structure, which DFT may not use (9 atoms): 14 s on 4 vCPUs (Intel Xeon).", "r²SCAN single point, 3 runs (9 atoms): from 6 s (4×4×4 k-mesh) to 11 s (100 k-points, spin-polarised) on 4 vCPUs (Intel Xeon), summing to 27 s.", "r²SCAN relaxation (9 atoms, 100 k-points, 6 steps): 13 s on 4 vCPUs (Intel Xeon).", "r²SCAN single point with band energies, 2 runs (9 atoms, 100 k-points): 22 s (bands at 48 k-points) and 27 s (bands at 78 k-points) on 4 vCPUs (Intel Xeon).", "r²SCAN+SOC single point with band energies (9 atoms, 4×4×4 k-mesh, bands at 9 k-points): 15 s on 4 vCPUs (Intel Xeon).", "r²SCAN+SOC single point with band energies (9 atoms, 4×4×4 k-mesh, with a search for the band edges over many further k-points): 6 s on 16 vCPUs (AMD EPYC).", "Together these used 9.5 vCPU-minutes."]}}